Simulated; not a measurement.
{"formula": "YPd8Ag2", "space_group": "C2/m", "property": "plasma frequency and Fermi velocity", "method": {"name": "r²SCAN", "program": "The DFT code and BoltzTraP2 26.3.1", "known_error": "In our tests on 28 metals, its plasma frequencies missed the measured ones by 13% in the median and were mostly too high, most of all in the magnets Fe and FeSn, at 1.7 and 2.6 times the measured."}, "notes": ["BoltzTraP2 interpolated the bands from 2646 irreducible k-points. The sums over the Fermi surface are at 300 K, without spin–orbit coupling. The plasma frequency is Drude's, unscreened. All electrons are taken to have one mean free path λ, which isn't calculated. Correlations that make electrons heavier are left out."], "structure": {"cell": {"a": 14.397, "b": 4.041, "c": 6.344, "beta": 105.54}, "sites": [["Y", "2a", 0, 0, 0], ["Pd", "4i", 0.0904, 0, 0.4608], ["Pd", "4i", 0.1835, 0, 0.9093], ["Pd", "4i", 0.3623, 0, 0.8149], ["Pd", "4i", 0.4536, 0, 0.2778], ["Ag", "4i", 0.2723, 0, 0.3614]], "relaxed_in": "r²SCAN", "starting_structure": "a calculated one from the Alexandria database"}, "values": {"plasma_frequency_eV": 3.71, "rms_fermi_velocity_1e5_m_per_s": 3.73, "resistivity_times_mean_free_path_1e-16_ohm_m2": 16.3, "lowest_plasma_frequency_eV": 3.2, "highest_plasma_frequency_eV": 3.94, "resistivity_times_mean_free_path_along_best_axis_1e-16_ohm_m2": 13.8, "resistivity_times_mean_free_path_along_worst_axis_1e-16_ohm_m2": 21.8}, "ground_state": {"method": "r²SCAN", "program": "dft", "energy_above_hull_meV_per_atom": 11, "magnetic_order": "none"}, "notes_on_the_results": {"notes": ["The plasma frequency is 3.20 eV at 15° from [10−1] and 3.94 across that direction, with a root mean square of 3.71. On their own k-mesh, these sums have 0.61 states per eV and atom at the Fermi level.", "The resistivity times λ is 13.8 × 10⁻¹⁶ Ω m² along b, 15.2 at 32° from [101] and 21.8 at 12° from [10−1], with a harmonic mean of 16.3."]}, "run_times": {"this_property": ["r²SCAN single point with band energies, 11 runs (11 atoms, 240 k-points): from 14 s (bands at 121 k-points) to 30 s (bands at 661 k-points) on 16 vCPUs (AMD EPYC), summing to 4.1 min.", "BoltzTraP2, band interpolation and Boltzmann transport, 4 runs (11 atoms, 7 bands): from 7 s (121 irreducible k-points) to 32 s (2,646 irreducible k-points) on 4 vCPUs (Intel Xeon), summing to 56 s.", "Together these used 70 vCPU-minutes."]}}